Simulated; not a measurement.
{"formula": "Sr6Mg7H26", "space_group": "C2/m", "property": "phonon spectrum", "method": {"name": "harmonic phonons by finite displacements in r²SCAN", "program": "Our DFT code for the forces and phonopy 4.13 for the interpolation, with our own scripts for the force constants and sums", "known_error": "In our tests of r²SCAN, 11 of 136 crystals with a measured structure had an imaginary mode, and in 7 crystals whose lowest mode was at 20i to 73i cm⁻¹, VASP's lay within 9 cm⁻¹ of it."}, "notes": ["The force constants are from frozen waves at 6 distinct wavevectors, on a superlattice that is at least 11 Å across.", "The LO–TO splitting is from Born charges and ε∞ found by perturbation theory in our DFT code with r²SCAN.", "The zone's boundary is listed only where a wave doubles the cell.", "The dispersion's lines are in the reciprocal axes of the conventional cell, and run from Γ up to the wave that doubles the primitive cell. A point with * is interpolated, which is least sure for the lowest branches, and can make a real mode imaginary. At ζ = 0 the longitudinal modes have their shift for that direction. Only the lowest and the highest modes are listed, and … stands for the rest.", "A negative frequency is an imaginary one.", "Wavevectors q are in the reciprocal axes of the conventional cell.", "The remaining notes are on the crystal's structure and ground state.", "The measured crystal that matches it was made under high pressure, and may be only metastable at normal pressure.", "The gap in r²SCAN is typically 20 to 30% too narrow, by our tests."], "caution": "Some of these results are doubtful; see the notes after them.", "structure": {"cell": {"a": 18.14, "b": 5.618, "c": 11.549, "beta": 128.45}, "sites": [["Sr", "4i", 0.1443, 0, 0.4064], ["Sr", "4i", 0.1598, 0, 0.9018], ["Sr", "4i", 0.3512, 0, 0.8455], ["Mg", "2a", 0, 0, 0], ["Mg", "4h", 0, 0.2441, 0.5], ["Mg", "4i", 0.2783, 0, 0.2901], ["Mg", "4i", 0.4844, 0, 0.2207], ["H", "4i", 0.0931, 0, 0.5771], ["H", "4i", 0.1291, 0, 0.1684], ["H", "4i", 0.3503, 0, 0.0763], ["H", "4i", 0.3849, 0, 0.6708], ["H", "4i", 0.4122, 0, 0.4231], ["H", "8j", 0.0124, 0.2264, 0.6789], ["H", "8j", 0.0263, 0.2535, 0.9162], ["H", "8j", 0.2452, 0.2588, 0.6193], ["H", "8j", 0.2483, 0.2662, 0.8537]], "relaxed_in": "r²SCAN", "starting_structure": "a calculated one from the Materials Project"}, "values": {"has_imaginary_modes": true, "most_imaginary_frequency_cm-1": -188, "most_imaginary_at": "q = (1, 0, 0)", "highest_frequency_cm-1": 1513, "optical_frequencies_at_gamma_cm-1": [-164, 51, 66, 72, 76, 76, 85, 86, 90, 101, 101, 112, 118, 125, 125, 129, 131, 136, 164, 164, 177, 186, 197, 209, 225, 228, 231, 233, 238, 238, 239, 249, 251, 252, 276, 283, 326, 376, 389, 430, 498, 499, 500, 509, 539, 558, 565, 574, 617, 627, 633, 637, 656, 663, 678, 687, 687, 695, 708, 715, 739, 763, 770, 782, 785, 793, 819, 823, 825, 848, 854, 865, 869, 871, 883, 885, 895, 895, 944, 963, 992, 1003, 1009, 1020, 1020, 1047, 1053, 1067, 1086, 1100, 1106, 1164, 1167, 1171, 1172, 1183, 1193, 1204, 1227, 1238, 1245, 1266, 1277, 1284, 1289, 1307, 1316, 1323, 1363, 1393, 1403, 1417, 1451, 1511], "frequencies_at_zone_boundary_cm-1": {"q = (1, 0, 0)": [-188, 52, 55, 63, 68, 72, 74, 75, 79, 82, 87, 88, 94, 98, 110, 113, 117, 123, 124, 138, 139, 158, 166, 176, 196, 206, 206, 214, 228, 229, 236, 236, 242, 245, 247, 260, 263, 269, 269, 337, 354, 426, 452, 497, 505, 507, 520, 533, 552, 564, 599, 621, 624, 627, 651, 663, 666, 674, 687, 688, 696, 735, 738, 761, 762, 770, 786, 788, 820, 820, 848, 852, 853, 856, 862, 868, 877, 883, 889, 916, 918, 955, 962, 999, 1000, 1012, 1020, 1020, 1047, 1054, 1067, 1087, 1108, 1122, 1161, 1171, 1173, 1181, 1185, 1186, 1208, 1238, 1244, 1261, 1263, 1283, 1283, 1289, 1314, 1316, 1343, 1363, 1397, 1398, 1420, 1452, 1513], "q = (1, 0, 1/2)": [-178, 29, 42, 53, 53, 69, 70, 75, 78, 85, 97, 98, 101, 104, 107, 111, 119, 128, 129, 129, 147, 157, 163, 173, 176, 203, 210, 216, 225, 231, 231, 233, 240, 245, 256, 258, 262, 266, 272, 334, 379, 424, 445, 468, 503, 504, 522, 561, 567, 575, 580, 623, 634, 638, 647, 654, 660, 669, 683, 684, 703, 721, 733, 739, 762, 784, 787, 809, 813, 824, 843, 846, 854, 864, 868, 871, 874, 884, 888, 897, 924, 948, 966, 1001, 1001, 1018, 1020, 1022, 1046, 1063, 1075, 1076, 1103, 1106, 1164, 1171, 1172, 1176, 1189, 1192, 1234, 1236, 1237, 1240, 1252, 1262, 1274, 1302, 1326, 1330, 1360, 1370, 1387, 1388, 1423, 1451, 1512], "q = (0, 0, 1/2)": [-170, 46, 49, 52, 63, 69, 70, 71, 74, 75, 86, 94, 94, 106, 110, 112, 117, 129, 131, 134, 150, 152, 155, 172, 178, 207, 213, 214, 224, 230, 231, 235, 244, 248, 259, 260, 263, 270, 271, 338, 353, 427, 436, 456, 502, 503, 533, 538, 562, 575, 582, 627, 634, 643, 648, 652, 669, 671, 684, 691, 694, 729, 739, 748, 765, 774, 796, 803, 807, 821, 836, 847, 852, 853, 866, 868, 882, 883, 902, 917, 922, 957, 961, 991, 1004, 1006, 1016, 1020, 1046, 1053, 1075, 1077, 1108, 1123, 1164, 1165, 1168, 1185, 1186, 1191, 1235, 1238, 1238, 1239, 1252, 1271, 1281, 1286, 1328, 1330, 1360, 1366, 1385, 1391, 1425, 1452, 1512], "q = (1/2, 1/2, 0)": [66, 71, 72, 73, 79, 82, 85, 88, 93, 97, 101, 101, 104, 109, 115, 122, 127, 131, 145, 154, 170, 171, 189, 191, 212, 213, 218, 220, 220, 228, 230, 239, 246, 252, 261, 264, 272, 312, 319, 331, 367, 407, 461, 478, 508, 518, 556, 562, 569, 588, 595, 615, 622, 635, 646, 659, 667, 674, 703, 708, 718, 732, 742, 748, 758, 776, 779, 780, 800, 804, 810, 837, 845, 854, 868, 870, 872, 891, 918, 925, 932, 956, 961, 968, 970, 994, 998, 1040, 1048, 1059, 1126, 1129, 1137, 1160, 1168, 1176, 1176, 1178, 1188, 1192, 1212, 1218, 1222, 1245, 1247, 1266, 1271, 1273, 1307, 1339, 1361, 1370, 1391, 1402, 1416, 1432, 1507], "q = (1/2, 1/2, 1/2)": [67, 69, 70, 72, 84, 84, 87, 91, 93, 95, 98, 101, 106, 113, 114, 119, 130, 141, 158, 161, 162, 170, 173, 180, 207, 216, 217, 223, 224, 229, 231, 245, 248, 249, 250, 269, 272, 311, 330, 330, 367, 393, 486, 492, 511, 519, 542, 549, 558, 593, 595, 609, 630, 634, 644, 658, 659, 682, 695, 715, 724, 734, 736, 744, 756, 768, 784, 789, 807, 808, 814, 837, 837, 856, 860, 870, 871, 903, 905, 926, 935, 957, 962, 963, 978, 994, 998, 1037, 1047, 1060, 1128, 1131, 1151, 1152, 1155, 1168, 1174, 1182, 1189, 1197, 1199, 1210, 1222, 1256, 1262, 1268, 1280, 1282, 1302, 1321, 1341, 1387, 1393, 1404, 1415, 1430, 1506]}, "dispersion_cm-1": {"(ζ, 0, 0)": {"ζ = 0": [-164, 0, 0, 0, 51, 66, 72, 76, 76, 85, 86, 90, 101, 101, 117, 118, 125, "…", 1400, 1403, 1419, 1451, 1511], "ζ = 1/2*": [-176, 36, 42, 53, 59, 63, 71, 73, 75, 85, 87, 92, 96, 101, 113, "…", 1390, 1402, 1420, 1452, 1512], "ζ = 1": [-188, 52, 55, 63, 68, 72, 74, 75, 79, 82, 87, 88, 94, 98, 110, "…", 1397, 1398, 1420, 1452, 1513]}, "(0, ζ, 0)": {"ζ = 0": [-164, 0, 0, 0, 54, 66, 72, 76, 83, 85, 86, 90, 101, 101, 112, 118, 125, "…", 1393, 1403, 1417, 1451, 1511], "ζ = 1/2*": [61, 67, 73, 73, 80, 84, 85, 93, 93, 96, 98, 99, 106, 112, 116, "…", 1389, 1401, 1416, 1431, 1507], "ζ = 1": [-188, 52, 55, 63, 68, 72, 74, 75, 79, 82, 87, 88, 94, 98, 110, "…", 1397, 1398, 1420, 1452, 1513]}, "(0, 0, ζ)": {"ζ = 0": [-164, 0, 0, 0, 51, 66, 72, 76, 76, 85, 87, 90, 101, 101, 113, 118, 125, "…", 1395, 1403, 1421, 1451, 1511], "ζ = 1/4*": [-167, 27, 33, 44, 54, 68, 69, 73, 74, 85, 89, 91, 95, 102, 111, "…", 1391, 1397, 1423, 1451, 1511], "ζ = 1/2": [-170, 46, 49, 52, 63, 69, 70, 71, 74, 75, 86, 94, 94, 106, 110, "…", 1385, 1391, 1425, 1452, 1512]}}, "density_of_states": {"bin_width_cm-1": 100, "percent_of_modes": [10, 11, 12, 2, 3, 5, 7, 8, 8, 6, 5, 7, 7, 5, 2, 1], "percent_imaginary": 0.5}, "mean_frequency_cm-1": null, "zero_point_energy_meV_per_atom": null, "vibrational_entropy_J_per_K_mol_atoms": null, "isochoric_heat_capacity_J_per_K_mol_atoms": null}, "ground_state": {"method": "r²SCAN", "program": "our DFT code", "energy_above_hull_meV_per_atom": 3, "magnetic_order": "none"}, "notes_on_the_results": {"notes": ["There are imaginary modes at 4 of the 6 wavevectors that were calculated. The lowest calculated mode is 188i cm⁻¹ at the zone-boundary point q = (1, 0, 0). It has 83% of its kinetic energy on H. H moves furthest. So the crystal would distort at 0 K, unless zero-point motion prevents it. Heat can make such a structure stable, which harmonic phonons can't show.", "The optical frequencies at Γ are without the shift of the longitudinal modes, which takes none above the highest.", "The sums over the modes don't count as values, since they need every mode to be real. With every imaginary mode, which is 0.5% of all, taken as a real one of the same size, the sums over the zone give a mean frequency of 670 cm⁻¹, a zero-point energy of 124.6 meV per atom, and at 298 K an entropy of 13.7 and a heat capacity of 12.6 J/(K·mol of atoms). The lowest gap in the spectrum runs from 1452 to 1506 cm⁻¹."]}, "run_times": {"this_property": ["Our DFT code, r²SCAN single point (39 atoms, 24 k-points): 38 s on 4 vCPUs (Intel Xeon).", "Our DFT code, r²SCAN single point, 301 runs: from 5 s (39 atoms, 24 k-points) to 58 s (78 atoms, 12 k-points) on 16 vCPUs, summing to 2.1 h.", "Our DFT code, r²SCAN DFPT permittivity and Born charges with their ground state (39 atoms, 24 k-points, further k-points of its own for the field's response): 30 s on 16 vCPUs (Intel Xeon).", "phonopy, phonon spectrum and thermal properties from given force constants (39 atoms): 26 s on 4 vCPUs (AMD EPYC).", "phonopy, phonon density of states from given force constants (39 atoms): 10 s on 4 vCPUs (AMD EPYC).", "phonopy, phonon dispersion from given force constants (39 atoms): 3 s on 4 vCPUs (AMD EPYC).", "Together these used 33 vCPU-hours."]}}